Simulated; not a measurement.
{"formula": "Mn2NiP", "space_group": "I-4", "property": "relaxed structure and formation energy", "method": {"name": "r²SCAN", "program": "dft", "known_error": "On magnetic metals in our tests, it missed measured formation enthalpies by 0.08 eV per atom and volumes by 2% on average. Its competing phases and elements may have used any of our builds. Put on one zero, their energies agreed within 0.13 meV per atom in nine of ten, but about one magnetic run in fifty ended in another state."}, "notes": ["A learned potential took the relaxation's first steps, and DFT finished it. No distortion of lower symmetry was looked for, except any that an order of spins or orbitals brings, so the crystal may be unstable against one.", "The hull is built from a list of measured and predicted phases of these elements, in the same method. Most of those were relaxed by a learned potential and then loosely by DFT, which in a few left the potential's cell as it was.", "In our tests the cohesive energies of 22 transition metals missed by 0.4 eV per atom on average, and a compound carries its elements' errors in proportion.", "The states at the Fermi level are averaged over about 0.1 eV.", "A label such as Mn1 counts that element's sites, in the structure's order.", "r²SCAN can give a metal moments that are too large, or that the real one lacks, and can choose the wrong order.", "r²SCAN's large moments on Mn made several metals' volumes over 5% too large in our tests."], "structure": {"cell": {"a": 9.182, "c": 4.827}, "sites": [["Mn", "8g", 0.0617, 0.1375, 0.2378], ["Mn", "8g", 0.0786, 0.6243, -0.0047], ["Ni", "8g", 0.1335, 0.7026, 0.4854], ["P", "8g", 0.0894, 0.1981, 0.7448]], "relaxed_in": "r²SCAN", "before_relaxation": {"source": "a guess, made by putting other elements into another crystal's structure, and relaxing or resizing it with learned potentials", "space_group": "I-4", "cell": {"a": 9.311, "c": 4.626}, "sites": [["Mn", "8g", 0.0507, 0.1354, 0.2364], ["Mn", "8g", 0.0762, 0.6186, 0.01], ["Ni", "8g", 0.1512, 0.712, 0.4954], ["P", "8g", 0.074, 0.2023, 0.74]]}}, "values": {"formation_energy_eV_per_atom": -0.47, "energy_above_hull_meV_per_atom": 59, "cohesive_energy_eV_per_atom": 4.09, "band_gap_eV": 0.0, "states_at_fermi_level_per_eV_per_atom": 0.39, "unenhanced_sommerfeld_coefficient_mJ_per_K2_per_mol_of_atoms": 0.92, "density_g_per_cm3": 6.51, "volume_Å3_per_atom": 12.72, "magnetic_order": "antiferromagnetic", "kind_of_order_is_decided_in_this_method": true, "net_moment_μB_per_formula_unit": 0.0, "dimensions_of_bonding": 3, "is_polar": false, "nearest_neighbours_Å": {"Ni–P": 2.27, "Mn–P": 2.38}, "neighbours": {"Mn1": "4 P (2 at 2.43, 1 at 2.46 and 1 at 2.52 Å), 3 Ni (1 at 2.54, 1 at 2.61 and 1 at 2.69 Å) and 5 Mn at 2.77 to 3.02 Å", "Mn2": "2 P at 2.38 and 2.55 Å, 4 Ni at 2.52 to 2.63 Å and 8 Mn at 2.70 to 3.14 Å [1 more P at 3.11 Å]", "Ni": "3 P (1 at 2.27, 1 at 2.29 and 1 at 2.57 Å) and 7 Mn at 2.52 to 2.69 Å", "P": "3 Ni (1 at 2.27, 1 at 2.29 and 1 at 2.57 Å) and 6 Mn at 2.38 to 2.55 Å"}, "shortest_distances_of_other_pairs_Å": {"Ni–Ni": 3.34}, "lowest_mixture_of_other_formulas": [{"formula": "Mn3NiP2", "space_group": "Pmc2_1", "share_of_atoms": 0.75, "formation_energy_eV_per_atom": -0.607, "structure_is_from": "the Materials Project"}, {"formula": "MnNi", "space_group": "Pm-3m", "share_of_atoms": 0.25, "formation_energy_eV_per_atom": -0.292, "structure_is_from": "the Materials Project"}], "energy_above_that_mixture_meV_per_atom": 59}, "notes_on_the_results": {"notes": ["Through its 4 P, Mn1 shares edges with 5 Mn and 2 Ni, and corners with 10 Mn (Mn–P–Mn 68 to 152°) and 8 Ni. Through its 2 P, Mn2 shares an edge with 1 Ni, and corners with 10 Mn (Mn–P–Mn 68 to 147°) and 4 Ni. Through its 3 P, Ni shares edges with 3 Mn, and corners with 12 Mn and 6 Ni (Ni–P–Ni 94 to 121°).", "The formation energy is relative to antiferromagnetic δ-Mn (lower in r²SCAN than its usual form), ferromagnetic fcc Ni and black P (measured enthalpies usually start from red P or else from white P, which lies higher).", "Another structure of this formula, one built by analogy with a form of Fe₂NiP, in space group I-4 too, with much the same sites but 2% smaller in volume, lies 7 meV per atom above the crystal."]}, "run_times": {"relaxation_and_ground_state": ["The learned potential PET-OMat, first guess at the structure, which DFT may not use (16 atoms): 9 s on 4 vCPUs (AMD EPYC).", "r²SCAN single point (16 atoms, 45 k-points, spin-polarised): 36 s on 4 vCPUs (Intel Xeon).", "r²SCAN single point, 63 runs (spin-polarised): from 9 s (16 atoms, 192 k-points, light settings) to 4.8 min (16 atoms, 648 k-points) on 16 vCPUs, summing to 52 min.", "r²SCAN relaxation, 7 runs (spin-polarised): from 44 s (16 atoms, 180 k-points, 2 steps) to 3.2 min (16 atoms, 192 k-points, 9 steps) on 16 vCPUs (Intel Xeon), summing to 13 min.", "r²SCAN single point with band energies (32 atoms, 216 k-points, bands at 97 k-points, spin-polarised): 2.3 min on 16 vCPUs (Intel Xeon).", "Together these used 18 vCPU-hours."]}}